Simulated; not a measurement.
{"film": "amorphous In–Ga–Zn oxide (In:Ga:Zn = 2:3:1)", "atoms_in_a_cell": {"In": 24, "Ga": 36, "Zn": 12, "O": 102}, "method": "Plane-wave PAW calculations in our DFT code, on periodic amorphous cells of about 72 metal atoms, which a learned potential quenched and r²SCAN relaxed. The other methods are single points there, and the nuclei are at rest. DD-PBE0 has 1/ε∞ of exact exchange, and HISS is a double range-separated hybrid. DD-RSH-CAM has Thomas and Fermi's range here, counting the d shells, which isn't fitted to ε(q) as the published method's is. In the gaps that share is 0.282 and that range 1.29 Å⁻¹, while for ε∞ DD-PBE0's share is 1.11 over r²SCAN's ε∞ of the cell. The structures are from the one k-point (¼, ¼, ¼), and the levels and masses from a 2×2×2 mesh that includes Γ. Permittivities are by perturbation theory, with the field on a shifted 2×2×2 mesh. The middle of the smooth cutoff is at 540 eV, or 510 in the hybrids and 570 in TASK, and the ageing's trials were at 330.", "film's_making": "The film is modelled by 8 cubic, periodic and stoichiometric cells of 174 atoms, with no surface and no hydrogen of their own. A learned potential cooled each from a melt, at 10 K/ps from 1,900 to 700 K, at no pressure. r²SCAN relaxed the cells to zero pressure, though a cube keeps a shear stress of about 1 GPa, and aged them: it put a vacancy (neutral, and +2) or a proton at each O, or a hydride beside each metal atom, relaxed, undid that and relaxed again, and kept any form that was over 0.04 eV lower with no O–O or metal–metal bond. A wider search can still find lower ones. A sputtered or ALD film isn't made so, and its structure may differ.", "definitions": "The gap is from the highest filled level to the lowest empty one. The former is a localised tail state, so it isn't a Tauc gap. An edge's zero is the electrostatic potential within 0.5 Å of the O nuclei, less the free atom's, as a mean. It depends on the PAW datasets, so only changes between films in one method mean anything. Those aren't band offsets, since the zero moves with O's neighbours, as a core level does. The mass is the mean of three at the conduction band's minimum, with no carriers. The ions' part is harmonic and at fixed strain, and one soft mode can raise it greatly, so a film's is its cells' median. A metal atom is bonded to each O within 2.65 Å for In, 2.4 for Ga and 2.5 for Zn. The number of atoms that a state is spread over is the inverse of the sum of their shares' squares. Bragg strength is the mean of the three largest |⟨exp(ik·r)⟩|², and crystal-like atoms are counted by Steinhardt's q₆, each for the more ordered of the cations and the anions. A cell that passed 0.35 or 25% was dropped.", "known_errors": "In one cell of InGaZnO₄, Γ alone gave gaps within 0.05 eV (1.1%) of this mesh's in r²SCAN, TASK, HSE06, PBE0, DD-RSH-CAM and G₀W₀, and finer meshes raised r²SCAN's ε∞ by 0.4%. G₀W₀'s gap there, at Γ, was 21% wider from HSE06 than from r²SCAN. Before any ageing, eight cells of InGaZnO₄ that were three times as large had mean gaps at Γ 11 ± 4% narrower in r²SCAN and 7 ± 2% in HSE06 than eight of this size (with standard errors). So the gap isn't converged in size, probably since a larger cell holds a deeper tail state. In r²SCAN those cells were 1.3 ± 0.8% denser, and their mean bonds 0.1 to 0.2% longer. For ten cells drawn at random across the films, r²SCAN in VASP (at 600 eV, with its own PAW datasets) gave gaps at Γ 1.2 to 2.7% narrower than our DFT code's, and pressures of 0.8 to 1.1 GPa, which our DFT code's stiffnesses turn into 0.8 to 1.2% more volume. With harder datasets, at 750 eV and Γ alone, one of them had −0.6 GPa.", "lab_check": "Against measured films, r²SCAN's densities of InGaZnO₄, In₂O₃ and Ga₂O₃ were 2.3% off and the peaks of six bond lengths 0.9% (root mean squares), within our bars of 5 and 2%. Ten measured gaps, of eight compositions from In:Ga:Zn 1:0:1 to Ga₂O₃, were compared with the nearest of ours. On average HSE06's were 21% too narrow, which misses our bar of 15%, r²SCAN's 56%, TASK's 25% and those of G₀W₀ on r²SCAN 6%, while HISS's were 8% too wide, DD-PBE0's 9% and DD-RSH-CAM's 34%. A measured gap is an extrapolated onset, which leaves out the tail states that set these. HSE06's changes with composition were off by 18% of the measured changes (0.14 eV), within our bar of 50%. With no bar set, for InGaZnO₄ and Ga₂O₃ the root of DD-PBE0's ε∞ was 3 to 5% under the refractive index at 620 to 980 nm, and that ε∞ with the ions' part was 1 and 10% over the static permittivity. The masses and edges weren't checked.", "cell": 6, "structure_in_r²SCAN": {"cube's_side_Å": 13.1329, "positions_Å": ["In 12.600 7.241 1.201", "In 3.910 7.828 10.657", "In 1.320 12.393 2.432", "In 4.531 1.347 5.639", "In 4.596 4.714 2.801", "In 5.625 11.722 3.185", "In 4.598 6.233 5.614", "In 2.408 3.404 13.105", "In 7.533 7.169 0.544", "In 6.369 11.743 10.997", "In 1.033 12.930 11.714", "In 2.603 5.676 8.308", "In 11.513 11.544 6.327", "In 8.284 10.317 1.004", "In 10.195 3.803 4.931", "In 11.916 4.908 7.816", "In 11.189 1.855 10.460", "In 7.456 3.683 0.549", "In 1.285 9.672 12.802", "In 6.252 5.502 8.890", "In 12.240 4.409 12.142", "In 7.569 5.866 3.675", "In 7.265 2.250 3.186", "In 3.404 0.235 8.933", "Ga 5.030 9.320 0.342", "Ga 5.996 9.519 5.601", "Ga 13.021 0.206 8.643", "Ga 6.731 3.845 6.011", "Ga 12.823 1.641 0.854", "Ga 1.835 2.389 3.835", "Ga 1.109 6.498 11.543", "Ga 3.458 11.326 5.374", "Ga 11.591 1.708 6.690", "Ga 4.136 3.653 10.109", "Ga 8.809 10.899 4.117", "Ga 2.900 9.700 2.677", "Ga 11.060 12.261 2.142", "Ga 12.828 9.687 3.764", "Ga 1.684 6.986 3.809", "Ga 10.042 4.959 1.722", "Ga 3.958 12.325 0.529", "Ga 9.016 6.753 9.017", "Ga 9.978 1.889 0.441", "Ga 11.448 7.313 10.204", "Ga 1.377 0.059 5.482", "Ga 7.097 0.023 0.847", "Ga 8.927 3.405 8.230", "Ga 6.218 1.879 8.648", "Ga 8.953 9.412 11.005", "Ga 4.944 5.522 12.744", "Ga 3.630 8.904 7.598", "Ga 5.050 1.718 12.033", "Ga 0.782 7.960 8.702", "Ga 4.404 1.645 2.036", "Ga 8.063 1.750 10.922", "Ga 3.458 10.985 10.827", "Ga 10.112 0.806 4.609", "Ga 1.107 2.746 10.135", "Ga 1.021 4.749 5.694", "Ga 6.600 8.995 8.910", "Zn 9.665 12.241 11.987", "Zn 1.883 2.737 7.299", "Zn 1.423 11.123 8.043", "Zn 12.190 10.651 10.059", "Zn 9.861 8.021 3.005", "Zn 5.417 8.004 2.890", "Zn 2.728 6.829 1.169", "Zn 11.540 10.453 12.808", "Zn 13.051 4.472 2.470", "Zn 8.868 9.223 6.684", "Zn 9.278 6.393 6.111", "Zn 11.855 6.519 4.473", "O 9.275 2.706 9.912", "O 9.343 9.817 2.737", "O 8.319 4.729 5.485", "O 8.547 8.847 12.699", "O 8.232 1.503 1.173", "O 9.712 7.871 10.394", "O 11.177 1.006 1.647", "O 10.415 3.336 7.168", "O 4.746 8.915 9.088", "O 3.641 5.146 0.980", "O 8.829 7.301 4.451", "O 5.675 5.038 6.981", "O 13.054 0.275 6.582", "O 6.804 5.438 12.712", "O 9.582 1.021 11.850", "O 10.366 10.659 11.067", "O 5.946 0.665 2.441", "O 0.580 6.449 5.143", "O 12.579 11.480 8.325", "O 3.872 1.978 0.303", "O 7.546 10.151 10.031", "O 12.532 11.291 2.751", "O 4.320 5.832 9.675", "O 0.012 10.972 11.750", "O 9.312 6.694 1.580", "O 5.529 0.022 12.787", "O 2.579 9.415 11.156", "O 9.663 10.564 5.723", "O 2.009 10.646 1.394", "O 7.178 7.319 9.422", "O 1.872 9.261 8.024", "O 4.755 7.350 12.463", "O 0.474 0.036 0.629", "O 6.979 10.673 4.522", "O 3.824 8.406 1.662", "O 6.133 2.391 5.008", "O 1.430 1.413 8.759", "O 2.444 1.714 5.639", "O 3.530 2.781 3.213", "O 2.881 12.079 12.245", "O 10.391 0.159 6.312", "O 4.719 12.615 4.901", "O 7.494 11.849 2.108", "O 7.015 0.669 9.872", "O 12.490 8.688 9.577", "O 8.300 5.103 8.562", "O 3.485 7.178 7.076", "O 1.512 7.538 12.985", "O 5.836 3.214 1.876", "O 1.024 6.249 2.221", "O 4.705 11.887 9.782", "O 4.159 10.236 3.868", "O 10.282 11.540 0.634", "O 8.905 2.112 4.346", "O 9.899 12.424 3.592", "O 1.950 7.064 10.013", "O 12.501 9.070 0.452", "O 4.385 10.077 6.445", "O 0.095 3.582 6.865", "O 5.736 7.885 4.797", "O 11.077 5.591 5.935", "O 3.335 0.035 2.046", "O 2.664 4.514 6.529", "O 12.605 10.073 5.500", "O 6.993 9.328 7.153", "O 3.398 6.305 3.845", "O 12.523 0.212 10.511", "O 5.081 10.137 11.816", "O 1.211 4.754 12.058", "O 12.532 3.546 10.151", "O 6.172 6.340 2.143", "O 6.800 2.438 12.078", "O 5.853 3.514 9.480", "O 2.445 3.780 9.306", "O 5.822 4.933 4.450", "O 0.860 0.869 3.716", "O 9.598 3.742 0.278", "O 8.350 4.248 2.525", "O 7.438 2.637 7.437", "O 1.862 11.682 4.455", "O 11.627 1.387 8.473", "O 4.183 4.089 11.875", "O 11.473 2.111 4.876", "O 0.511 6.274 8.008", "O 0.790 3.006 1.413", "O 9.438 7.667 7.491", "O 2.016 11.994 9.769", "O 6.563 8.887 1.338", "O 11.732 2.399 12.623", "O 4.858 10.954 1.309", "O 2.559 12.279 6.907", "O 11.822 5.316 0.868", "O 4.156 1.714 10.430", "O 1.466 1.962 11.735", "O 4.739 1.304 7.711", "O 10.812 5.905 9.217", "O 12.377 6.509 11.553", "O 11.137 4.831 3.279", "O 11.872 8.034 3.208", "O 1.440 8.825 3.507", "O 7.808 11.933 12.524", "O 0.953 3.938 4.056"], "greatest_shear_stress_from_being_held_cubic_GPa": 2.0}, "network_in_r²SCAN": {"percent_of_atoms_by_their_number_of_bonds": {"In": {"4": 4, "5": 42, "6": 54}, "Ga": {"4": 64, "5": 36}, "Zn": {"3": 8, "4": 75, "5": 17}, "O": {"2": 1, "3": 67, "4": 32}}, "bonds'_quartiles_Å": {"In–O": [2.109, 2.152, 2.219], "Ga–O": [1.84, 1.866, 1.934], "Zn–O": [1.936, 1.979, 2.029]}, "percent_of_linked_polyhedra_that_share": {"a corner": 83, "an edge": 17, "a face": 0}, "radius_of_a_cell's_widest_void_to_the_nuclei_Å": 3.1, "Bragg_strength": 0.15, "percent_of_crystal-like_atoms": 2, "mean_Bader_charges_e": {"In": 1.96, "Ga": 1.95, "Zn": 1.31, "O": -1.3}}, "edge_states_in_HSE06": {"highest_filled": {"atoms_that_it_is_spread_over": 4, "percent_on": {"In": 1, "Ga": 3, "Zn": 3, "O": 93}}, "lowest_empty": {"atoms_that_it_is_spread_over": 153, "percent_on": {"In": 22, "Ga": 19, "Zn": 7, "O": 53}}}, "warnings_on_these_values": ["permittivities: soft_polar_mode"], "values": {"gap, in eV": {"r²SCAN": 1.62, "TASK": 2.66, "HSE06": 2.73, "HISS": 3.71, "DD-PBE0": 3.75, "DD-RSH-CAM": 4.51, "G₀W₀ on r²SCAN": 3.2}, "valence edge against a reference at the O atoms, in eV": {"r²SCAN": -10.18, "TASK": -10.71, "HSE06": -10.98, "HISS": -12.04, "DD-PBE0": -11.63, "DD-RSH-CAM": -12.4}, "conduction edge against a reference at the O atoms, in eV": {"r²SCAN": -8.56, "TASK": -8.04, "HSE06": -8.26, "HISS": -8.34, "DD-PBE0": -7.88, "DD-RSH-CAM": -7.9}, "electron's effective mass, in m₀": {"r²SCAN": 0.258, "TASK": 0.313, "HSE06": 0.278}, "optical permittivity ε∞": {"r²SCAN": 3.79, "DD-PBE0": 3.43}, "ions' part of the static permittivity": {"r²SCAN": 10.0}, "density, in g/cm³": {"r²SCAN": 5.63}, "mean In–O bond, in Å": {"r²SCAN": 2.174}, "mean Ga–O bond, in Å": {"r²SCAN": 1.897}, "mean Zn–O bond, in Å": {"r²SCAN": 1.998}, "mean number of bonds of In": {"r²SCAN": 5.5}, "mean number of bonds of Ga": {"r²SCAN": 4.36}, "mean number of bonds of Zn": {"r²SCAN": 4.08}, "mean number of bonds of O": {"r²SCAN": 3.31}}, "ageing_in_r²SCAN": {"trials": 428, "of_which_lowered_the_cell": 1, "lower_forms_taken": 1, "each_cell's_fall_in_energy_eV": [0.1], "like_trials_afterwards_at_random_sites": 24, "falls_of_over_0.04_eV_in_those": []}, "note_on_the_runs": "A run of the ageing, or of its test, holds dozens to hundreds of relaxations, of which only the longest gives the steps and atoms below. A figure in a warning there is one run's.", "run_times": ["anneals by molecular dynamics, and relaxations with a learned potential, and not DFT, 7 runs (174 atoms): 126 to 1,108 s each on one shared H100.", "r²SCAN relaxation of the atoms and the volume, in our DFT code (174 atoms): 43 s on 16 vCPUs (AMD EPYC).", "r²SCAN relaxations that age the cell, in our DFT code, 2 runs (173 atoms): 493 to 1,214 s each on one H200.", "r²SCAN relaxation of the atoms and the volume, in our DFT code (174 atoms): 9 s on one H200.", "permittivities by perturbation theory, in r²SCAN and then DD-PBE0, in our DFT code (174 atoms): 200 s on one H200.", "single points in r²SCAN, TASK, HSE06, HISS, DD-PBE0, DD-RSH-CAM, with the search for lower states, in our DFT code (174 atoms): 199 s on one H200.", "G₀W₀ on r²SCAN, in our DFT code (174 atoms): 40 s on one H200.", "effective masses by perturbation theory, in r²SCAN, TASK and HSE06, in our DFT code (174 atoms): 27 s on one H200.", "r²SCAN relaxations that test the cell's ageing, in our DFT code (173 atoms): 107 s on one H200."]}